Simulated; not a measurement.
{"formula": "CsLiZnTe2", "space_group": "I-4m2", "property": "spin–orbit splittings at the band edges", "method": {"name": "r²SCAN with spin–orbit coupling", "program": "dft", "known_error": "In our tests on 11 semiconductors with no atom heavier than tellurium, r²SCAN's split-off energies were typically 5% under the measured ones (in Carrier and Wei, arXiv:cond-mat/0403409), while its gaps are usually too narrow, and its spin splittings have had only one test against measurement (Sakano et al., arXiv:1205.3005)."}, "notes": ["The bands, and so the gap, were made self-consistent with spin–orbit coupling, with no atom moved.", "The remaining notes are on the crystal's structure and ground state.", "The gap in r²SCAN+rVV10 is typically 20 to 30% too narrow, by our tests.", "With spin–orbit coupling a gap in r²SCAN+rVV10 is usually too narrow, so it needn't be nearer the real one than the gap without."], "values": {"r²SCAN_gap_without_the_coupling_eV": 2.1, "r²SCAN_gap_with_the_coupling_eV": 1.84, "valence_top_at": "Γ", "conduction_bottom_at": "Γ", "valence_split_off_energy_eV": 0.84, "valence_spin_splitting_meV": 0, "valence_spin_splitting_coefficient_α_eV_Å": 0.06, "conduction_spin_splitting_meV": 0, "conduction_spin_splitting_coefficient_α_eV_Å": 0.22}, "structure": {"cell": {"a": 4.452, "c": 15.495}, "sites": [["Cs", "2a", 0, 0, 0], ["Li", "2c", 0, 0.5, 0.25], ["Zn", "2d", 0, 0.5, 0.75], ["Te", "4e", 0, 0, 0.3511]], "relaxed_in": "r²SCAN+rVV10", "starting_structure": "a calculated one, made by putting other elements into a structure from the Materials Project or the Crystallography Open Database and relaxing it with the learned potential PET-OMat"}, "ground_state": {"method": "r²SCAN+rVV10", "program": "dft", "energy_above_hull_meV_per_atom": 0, "magnetic_order": "none"}, "notes_on_the_results": {"notes": ["Without the coupling, the valence edge at Γ has three levels within 119 meV. With it, the second pair of levels there lies 74 meV lower than the first, and the third 881 meV lower. That fits one threefold level which the crystal field has split, with a split-off energy of 838 meV, though the levels' orbitals weren't examined.", "Without the coupling, the conduction edge isn't a threefold level that lies clear of the other bands, so it gets no split-off energy.", "Spins at the valence edge: the band's two branches lie within 1 meV of each other. Near Γ they part by 2αk, with a linear coefficient α of 0.06 eV Å across [0 0 1] and next to nothing along it. The two branches carry next to no spin.", "Spins at the conduction edge: the band's two branches lie within 1 meV of each other. Near Γ they part by 2αk, with a linear coefficient α of 0.22 eV Å across [0 0 1] and next to nothing along it. The spins turn the opposite way to k as k goes round the point, in Dresselhaus's pattern. Their component along any one axis makes up at most 50% of their squared length, with each direction of k weighted by its splitting squared. Rashba's pattern makes up 0% of the spins' squared length, with the same weights."]}, "run_times": {"this_property": ["r²SCAN single point, 2 runs (5 atoms): 5 s (75 k-points) and 6 s (243 k-points) on 4 vCPUs (Intel Xeon).", "r²SCAN single point with band energies, 6 runs (5 atoms, 75 k-points): from 4 s (bands at 3 k-points) to 7 s (bands at 6 k-points) on 4 vCPUs, summing to 33 s.", "r²SCAN+SOC single point with band energies (5 atoms, 75 k-points, with a search for the band edges over many further k-points): 9 s on 16 vCPUs (Intel Xeon).", "Together these used 5.3 vCPU-minutes."]}}